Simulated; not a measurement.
{"series": "Ions by the loss of X from GeBr2X, in the gas", "what_changes": "the ligand X", "about": "These values are gathered from the members' own records, and the series may have further members that aren't given here. A pair of members is compared in the methods that have both. The methods disagree on it if two put it in opposite orders, each by more than any stated margin, and it's otherwise too close to tell if one is within that margin. Signs are counted likewise. A percentage is null where the mean size is within the margin. Agreement between methods doesn't show that they're right.", "quantities": [{"quantity": "the threshold at 0 K of dissociative attachment, with the electron on what is lost, in eV", "methods_and_checks": ["A threshold is the least energy that an electron has to bring for the parts at rest, with no barrier or resonance calculated, and a negative one means that the step gives out energy. Single points in PySCF, in a triple-zeta basis with diffuse functions (quadruple zeta for CCSD(T)), on ωB97X-D3(BJ) structures, with a shared spin–orbit shift and, unless the value is vertical, zero-point energy. A member may never have been made. Each ion has the lowest form that any start reached. Other isomers weren't searched for, and may lie lower. Thresholds of attachment aren't checked against measurements."], "members": [{"member": "e⁻ + GeHBr2 → GeBr2 + H⁻ (X = H)", "ωB97M-V": 0.55, "PBE0-D3(BJ)": 0.77, "r²SCAN-D4": 0.78, "B2GP-PLYP-D3(BJ)": 0.78, "CCSD(T)": 0.64}, {"member": "e⁻ + GeMeBr2 → GeBr2 + CH3⁻ (X = Me)", "ωB97M-V": 1.23, "PBE0-D3(BJ)": 1.43, "r²SCAN-D4": 1.41, "B2GP-PLYP-D3(BJ)": 1.34, "CCSD(T)": 1.25}, {"member": "e⁻ + GeFBr2 → GeBr2 + F⁻ (X = F)", "ωB97M-V": -0.1, "PBE0-D3(BJ)": 0.01, "r²SCAN-D4": 0.14, "B2GP-PLYP-D3(BJ)": -0.1, "CCSD(T)": -0.07}, {"member": "e⁻ + GeClBr2 → GeBr2 + Cl⁻ (X = Cl)", "ωB97M-V": -1.58, "PBE0-D3(BJ)": -1.39, "r²SCAN-D4": -1.36, "B2GP-PLYP-D3(BJ)": -1.5, "CCSD(T)": -1.54}, {"member": "e⁻ + GeBr3 → GeBr2 + Br⁻ (X = Br)", "ωB97M-V": -1.85, "PBE0-D3(BJ)": -1.65, "r²SCAN-D4": -1.62, "B2GP-PLYP-D3(BJ)": -1.74, "CCSD(T)": -1.84}, {"member": "e⁻ + GeBr2I → GeBr2 + I⁻ (X = I)", "ωB97M-V": -2.16, "PBE0-D3(BJ)": -1.93, "r²SCAN-D4": -1.93, "B2GP-PLYP-D3(BJ)": -1.98, "CCSD(T)": -2.13}], "agreement": {"margin": 0.05, "all methods": {"on_each_member's_sign": {"agree": 5, "disagree": 1}, "on_each_pair's_order": {"agree": 15, "disagree": 0}}, "PBE0-D3(BJ) against ωB97M-V": {"on_each_member's_sign": {"agree": 5, "disagree": 0, "too_close_to_tell": 1}, "on_each_pair's_order": {"agree": 15, "disagree": 0}, "mean_difference": 0.192, "mean_absolute_difference_as_percent_of_the_mean_size": 15.4, "mean_absolute_difference_in_changes_between_members_as_percent_of_their_mean_size": 2.7}, "r²SCAN-D4 against ωB97M-V": {"on_each_member's_sign": {"agree": 5, "disagree": 1}, "on_each_pair's_order": {"agree": 15, "disagree": 0}, "mean_difference": 0.222, "mean_absolute_difference_as_percent_of_the_mean_size": 17.8, "mean_absolute_difference_in_changes_between_members_as_percent_of_their_mean_size": 1.3}, "B2GP-PLYP-D3(BJ) against ωB97M-V": {"on_each_member's_sign": {"agree": 6, "disagree": 0}, "on_each_pair's_order": {"agree": 15, "disagree": 0}, "mean_difference": 0.118, "mean_absolute_difference_as_percent_of_the_mean_size": 9.5, "mean_absolute_difference_in_changes_between_members_as_percent_of_their_mean_size": 5.7}, "CCSD(T) against ωB97M-V": {"on_each_member's_sign": {"agree": 6, "disagree": 0}, "on_each_pair's_order": {"agree": 15, "disagree": 0}, "mean_difference": 0.0367, "mean_absolute_difference_as_percent_of_the_mean_size": 2.9, "mean_absolute_difference_in_changes_between_members_as_percent_of_their_mean_size": 1.8}}}, {"quantity": "the threshold at 0 K of dissociative ionisation, in eV", "methods_and_checks": ["A threshold is the least energy that an electron has to bring for the parts at rest, with no barrier or resonance calculated, and a negative one means that the step gives out energy. Single points in PySCF, in a triple-zeta basis with diffuse functions (quadruple zeta for CCSD(T)), on ωB97X-D3(BJ) structures, with a shared spin–orbit shift and, unless the value is vertical, zero-point energy. A member may never have been made. Each ion has the lowest form that any start reached. Other isomers weren't searched for, and may lie lower. The check that follows covers only the members that are marked as within it. On 16 measured thresholds of dissociative ionisation (of halomethanes, three hydrides and three carbonyls), ωB97M-V is off by a mean of 0.25 eV (2.1%), which passes the limit of 3% that was set beforehand, as do its trends."], "members": [{"member": "e⁻ + GeHBr2 → GeBr2⁺ + H + 2 e⁻ (X = H)", "ωB97M-V": 10.95, "PBE0-D3(BJ)": 10.89, "r²SCAN-D4": 10.96, "B2GP-PLYP-D3(BJ)": 10.87, "CCSD(T)": 11.02}, {"member": "e⁻ + GeMeBr2 → GeBr2⁺ + CH3 + 2 e⁻ (X = Me)", "ωB97M-V": 10.92, "PBE0-D3(BJ)": 10.89, "r²SCAN-D4": 10.78, "B2GP-PLYP-D3(BJ)": 10.87, "CCSD(T)": 10.96}, {"member": "e⁻ + GeFBr2 → GeBr2⁺ + F + 2 e⁻ (X = F)", "ωB97M-V": 12.87, "PBE0-D3(BJ)": 12.77, "r²SCAN-D4": 12.94, "B2GP-PLYP-D3(BJ)": 12.83, "CCSD(T)": 12.93}, {"member": "e⁻ + GeClBr2 → GeBr2⁺ + Cl + 2 e⁻ (X = Cl)", "ωB97M-V": 11.64, "PBE0-D3(BJ)": 11.66, "r²SCAN-D4": 11.72, "B2GP-PLYP-D3(BJ)": 11.59, "CCSD(T)": 11.64}, {"member": "e⁻ + GeBr3 → GeBr2⁺ + Br + 2 e⁻ (X = Br)", "ωB97M-V": 11.01, "PBE0-D3(BJ)": 11.15, "r²SCAN-D4": 11.21, "B2GP-PLYP-D3(BJ)": 11.08, "CCSD(T)": 11.08}, {"member": "e⁻ + GeBr2I → GeBr2⁺ + I + 2 e⁻ (X = I)", "ωB97M-V": 10.4, "PBE0-D3(BJ)": 10.58, "r²SCAN-D4": 10.58, "B2GP-PLYP-D3(BJ)": 10.51, "CCSD(T)": 10.47}], "agreement": {"margin": 0.05, "all methods": {"on_each_member's_sign": {"agree": 6, "disagree": 0}, "on_each_pair's_order": {"agree": 14, "disagree": 0, "too_close_to_tell": 1}}, "PBE0-D3(BJ) against ωB97M-V": {"on_each_member's_sign": {"agree": 6, "disagree": 0}, "on_each_pair's_order": {"agree": 14, "disagree": 0, "too_close_to_tell": 1}, "mean_difference": 0.025, "mean_absolute_difference_as_percent_of_the_mean_size": 0.8, "mean_absolute_difference_in_changes_between_members_as_percent_of_their_mean_size": 14.1}, "r²SCAN-D4 against ωB97M-V": {"on_each_member's_sign": {"agree": 6, "disagree": 0}, "on_each_pair's_order": {"agree": 14, "disagree": 0, "too_close_to_tell": 1}, "mean_difference": 0.0667, "mean_absolute_difference_as_percent_of_the_mean_size": 1.0, "mean_absolute_difference_in_changes_between_members_as_percent_of_their_mean_size": 15.2}, "B2GP-PLYP-D3(BJ) against ωB97M-V": {"on_each_member's_sign": {"agree": 6, "disagree": 0}, "on_each_pair's_order": {"agree": 14, "disagree": 0, "too_close_to_tell": 1}, "mean_difference": -0.00667, "mean_absolute_difference_as_percent_of_the_mean_size": 0.6, "mean_absolute_difference_in_changes_between_members_as_percent_of_their_mean_size": 9.1}, "CCSD(T) against ωB97M-V": {"on_each_member's_sign": {"agree": 6, "disagree": 0}, "on_each_pair's_order": {"agree": 14, "disagree": 0, "too_close_to_tell": 1}, "mean_difference": 0.0517, "mean_absolute_difference_as_percent_of_the_mean_size": 0.5, "mean_absolute_difference_in_changes_between_members_as_percent_of_their_mean_size": 3.1}}}, {"quantity": "the threshold at 0 K of dissociative attachment, with the electron on what remains, in eV", "methods_and_checks": ["A threshold is the least energy that an electron has to bring for the parts at rest, with no barrier or resonance calculated, and a negative one means that the step gives out energy. Single points in PySCF, in a triple-zeta basis with diffuse functions (quadruple zeta for CCSD(T)), on ωB97X-D3(BJ) structures, with a shared spin–orbit shift and, unless the value is vertical, zero-point energy. A member may never have been made. Each ion has the lowest form that any start reached. Other isomers weren't searched for, and may lie lower. Thresholds of attachment aren't checked against measurements."], "members": [{"member": "e⁻ + GeHBr2 → GeBr2⁻ + H (X = H)", "ωB97M-V": -0.3, "PBE0-D3(BJ)": -0.3, "r²SCAN-D4": -0.24, "B2GP-PLYP-D3(BJ)": -0.3, "CCSD(T)": -0.28}, {"member": "e⁻ + GeMeBr2 → GeBr2⁻ + CH3 (X = Me)", "ωB97M-V": -0.33, "PBE0-D3(BJ)": -0.29, "r²SCAN-D4": -0.42, "B2GP-PLYP-D3(BJ)": -0.31, "CCSD(T)": -0.34}, {"member": "e⁻ + GeFBr2 → GeBr2⁻ + F (X = F)", "ωB97M-V": 1.61, "PBE0-D3(BJ)": 1.58, "r²SCAN-D4": 1.74, "B2GP-PLYP-D3(BJ)": 1.65, "CCSD(T)": 1.63}, {"member": "e⁻ + GeClBr2 → GeBr2⁻ + Cl (X = Cl)", "ωB97M-V": 0.39, "PBE0-D3(BJ)": 0.47, "r²SCAN-D4": 0.52, "B2GP-PLYP-D3(BJ)": 0.41, "CCSD(T)": 0.34}, {"member": "e⁻ + GeBr3 → GeBr2⁻ + Br (X = Br)", "ωB97M-V": -0.24, "PBE0-D3(BJ)": -0.04, "r²SCAN-D4": 0.01, "B2GP-PLYP-D3(BJ)": -0.1, "CCSD(T)": -0.22}, {"member": "e⁻ + GeBr2I → GeBr2⁻ + I (X = I)", "ωB97M-V": -0.86, "PBE0-D3(BJ)": -0.61, "r²SCAN-D4": -0.61, "B2GP-PLYP-D3(BJ)": -0.66, "CCSD(T)": -0.83}], "agreement": {"margin": 0.05, "all methods": {"on_each_member's_sign": {"agree": 5, "disagree": 0, "too_close_to_tell": 1}, "on_each_pair's_order": {"agree": 14, "disagree": 0, "too_close_to_tell": 1}}, "PBE0-D3(BJ) against ωB97M-V": {"on_each_member's_sign": {"agree": 5, "disagree": 0, "too_close_to_tell": 1}, "on_each_pair's_order": {"agree": 14, "disagree": 0, "too_close_to_tell": 1}, "mean_difference": 0.09, "mean_absolute_difference_as_percent_of_the_mean_size": 16.1, "mean_absolute_difference_in_changes_between_members_as_percent_of_their_mean_size": 14.0}, "r²SCAN-D4 against ωB97M-V": {"on_each_member's_sign": {"agree": 5, "disagree": 0, "too_close_to_tell": 1}, "on_each_pair's_order": {"agree": 14, "disagree": 0, "too_close_to_tell": 1}, "mean_difference": 0.122, "mean_absolute_difference_as_percent_of_the_mean_size": 24.4, "mean_absolute_difference_in_changes_between_members_as_percent_of_their_mean_size": 15.6}, "B2GP-PLYP-D3(BJ) against ωB97M-V": {"on_each_member's_sign": {"agree": 6, "disagree": 0}, "on_each_pair's_order": {"agree": 14, "disagree": 0, "too_close_to_tell": 1}, "mean_difference": 0.07, "mean_absolute_difference_as_percent_of_the_mean_size": 11.3, "mean_absolute_difference_in_changes_between_members_as_percent_of_their_mean_size": 9.5}, "CCSD(T) against ωB97M-V": {"on_each_member's_sign": {"agree": 6, "disagree": 0}, "on_each_pair's_order": {"agree": 14, "disagree": 0, "too_close_to_tell": 1}, "mean_difference": 0.005, "mean_absolute_difference_as_percent_of_the_mean_size": 4.0, "mean_absolute_difference_in_changes_between_members_as_percent_of_their_mean_size": 3.4}}}]}